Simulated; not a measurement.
{"formula": "SmTe", "space_group": "Fm-3m", "property": "the f ion's valence, multiplet and levels, and the gap that they leave", "method": {"name": "the Hubbard-I limit, starting from the crystal as relaxed in r²SCAN+rVV10", "program": "Elk 10.2.4; Quantum ESPRESSO 7.5 for the free ion's tabulated level and orbital", "run_in": "PBEsol", "as_run": ["Hubbard-I limit, from all-electron PBEsol without spin in Elk, with Sm's 4f electrons held in its core. The model omits their mixing with the bands, and their crystal field. The count is changed on every Sm at once, so a dilute one's levels may differ."], "by_quantity": ["band gap: PBEsol with Hubbard-I f levels; on the cell of the trivalent ion", "effective moment of the f ion: the free ion's multiplets, at 300 K; on the cell of the trivalent ion", "valence of the f ion: Hubbard-I limit; on the cell of the trivalent ion"], "in_general": "All-electron PBEsol holds the f electrons in the core. Half an electron more or fewer gives the energy to gain or lose one. The free ion's multiplets are added, scaled to the lanthanides' measured spectra and ionisation energies (NIST). Mixing, crystal field and relaxation are left out. The loss energy is within 0.4 eV of EuO's and Ce₂O₃'s measured gaps, the gain energy 1 eV under Eu₂O₃'s (arXiv:1203.6771, cond-mat/0503667). Elk gives the crystal's levels, Quantum ESPRESSO the free ion's level and orbital, and TRIQS its multiplets. Our own scripts integrate the orbital's repulsion, add these up and choose the valence.", "caveats": ["The f level, and any gap that it sets, moves by about 0.3 eV with the size of the sphere in which the f electrons are held.", "Our PAW files hold the 4f electrons of Sm in the core, as those of a trivalent ion, so its 4f moments and levels are left out unless a method treats that shell by name. The crystal may really hold Sm²⁺, and values for the trivalent ion would then be far off through no fault of the functionals."]}, "notes": ["Hubbard-I limit, from all-electron PBEsol without spin in Elk, with Sm's 4f electrons held in its core. The model omits their mixing with the bands, and their crystal field. The count is changed on every Sm at once, so a dilute one's levels may differ."], "caution": "Some of these results are doubtful; see the notes after them.", "values": {"f_ion's_valence_in_the_Hubbard-I_limit": 2, "energy_to_lift_an_f_electron_into_the_empty_bands_in_the_Hubbard-I_limit_in_eV": 0.2, "energy_to_bring_an_electron_from_the_filled_bands_into_the_f_shell_in_the_Hubbard-I_limit_in_eV": null, "gap_in_the_Hubbard-I_limit_where_it_is_zero_or_a_4f_level_sets_it_in_eV": 0.2, "PBEsol_gap_of_the_bands_other_than_f_at_the_valence_in_the_Hubbard-I_limit_in_eV": 0.4, "free_f_ion's_effective_moment_at_300_K_in_μB": 3.4}, "structure": {"cell": {"a": 6.241}, "sites": [["Sm", "4a", 0, 0, 0], ["Te", "4b", 0.5, 0.5, 0.5]], "relaxed_in": "r²SCAN+rVV10", "starting_structure": "a measured one from the Crystallography Open Database"}, "notes_on_the_results": {"notes": ["Sm is divalent here, with six 4f electrons. For each Sm, it would cost 0.2 eV to lift one into the empty bands. The cost of adding one to a divalent ion is too high to be calculated.", "The cost of lifting one is within the method's error of zero, so Sm may instead be trivalent, or between the two. The atoms were fixed: a larger cell would favour the lower valence, and a smaller one the higher.", "With divalent Sm, the other bands have a gap of 0.4 eV, which PBEsol usually makes 1 to 2 eV too small. The smallest gap is probably that from 4f to the empty bands, here 0.2 eV.", "The free ion's ground multiplet is ⁷F0, with no moment of its own, and the next lies 39 meV higher. Its effective moment at 300 K is 3.4 μB, all from higher multiplets.", "Leaving the ion in an excited multiplet gives further strong peaks, which cost up to 0.9 eV more in photoemission."], "on_the_method": {"caveats": ["The smallest gap is probably that from 4f to the empty bands, here 0.2 eV.", "The cost of lifting one is within the method's error of zero, so Sm may instead be trivalent, or between the two."]}}, "run_times": {"this_calculation": ["Elk, PBEsol all-electron ground state with f electrons in the core, 4 runs (2 atoms): 11 to 15 s each on 4 vCPUs (AMD EPYC), summing to 50 s."]}}